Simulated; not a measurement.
{"property": "XPS core-level shifts at a defect", "host": "Hf₀.₅Zr₀.₅O₂ in hafnia's polar orthorhombic form, with Hf and Zr in alternate (001) planes", "formula": "HfZrO4", "space_group": "Pc", "defect": "F on a site of O next to Y on a site of Zr", "symbol": "F_O–Y_Zr(0)", "charge": 0, "series": ["Core-level shifts of F in Hf₀.₅Zr₀.₅O₂ in hafnia's polar orthorhombic form, with Hf and Zr in alternate (001) planes", "Core-level shifts of Y in Hf₀.₅Zr₀.₅O₂ in hafnia's polar orthorhombic form, with Hf and Zr in alternate (001) planes", "Core-level shifts of the host's atoms around a guest on a site of O next to Y on a site of Zr in Hf₀.₅Zr₀.₅O₂ in hafnia's polar orthorhombic form, with Hf and Zr in alternate (001) planes"], "method": "Every value is calculated by DFT, and not measured, in the plane-wave PAW program VASP 6.6.1. The cell has 144 sites, on a lattice from r²SCAN in our DFT code, with one mean-value k-point, a cutoff of 410 eV and the PAW files F, Hf_sv_GW, O, Y_sv and Zr_sv. The start is the lowest state of this charge in an earlier search of many sites, shapes and spins, in r²SCAN and HSE06. Its relaxation is in the meta-GGA r²SCAN, as a closed shell. That state's bonds, charges and core levels are used to choose at most three atoms, within 5.5 Å of the defect. On that structure, r²SCAN, the screened hybrid HSE06 and the GGA PBEsol give each one's binding energy as the difference of two total energies (ΔSCF), without and with a whole core hole. Its electron leaves the cell, the valence electrons relax, and the atoms and the other core electrons are held. The hole has no spin, and there is no spin–orbit coupling. Such an energy holds a constant of the PAW file, so only its shift is given, from a reference in the same supercell. Our own code aligns each cell with the perfect one by its far atoms' core levels, and takes out the potential of a charged defect's images, as Kumagai and Oba's point charges (Phys. Rev. B 89, 195205) in the crystal's calculated static permittivity. Bader charges are from critic2, with the smooth valence density summed in the whole density's basins, so they can differ from all-electron ones. The warm-ups start from neutral atoms' density, which in a charged cell draws a harmless warning from VASP's mixer (BRMIX).", "definitions": "A positive shift is to a higher binding energy. It's that between two peaks of one sample, with one Fermi level, in the limit of few defects. A defect that moves the Fermi level also moves all the peaks together, which isn't counted. A charged defect's own potential is counted, with no screening by free carriers or by a nearby defect of the other sign. The initial-state part is from the Kohn–Sham core level in the ground state, and the screening part is the rest, which is negative where the electrons screen the hole better than at the reference. The final state is the one that an SCF with a closed shell reached, and there are no satellites, widths or intensities. Few atoms lie beside a dilute defect, so a shift doesn't show that its peak could be seen. A small v is a vacancy.", "lab_check": "This method missed its lab check, whose mark was a mean miss of 25%. On 36 shifts of a host's atom with one or two known bonds changed, r²SCAN's mean miss was 0.63 eV, or 56% of the measured shifts' mean size (59% in HSE06 and 52% in PBEsol). Of the 34 that were measured at 0.3 eV or more, it gave 33 the right sign and 1 almost no shift, but it gave the smaller shift of Si–H in silicon the wrong sign. All are lines of O, C, Si, Ge or As, so no metal's line was checked, and none was measured at a lone defect in a bulk crystal. They are of the same bond at a surface, at an interface or in a film, where its strain, screening and charge differ. Our shift was too large in 13 of the 14 where our defect was charged (mostly O–H), and too small in 15 of the 22 where it was neutral. On 6 shifts between two forms of a guest, mostly in heavily doped or implanted samples, r²SCAN's mean miss was 2.55 eV (89%), with every sign right. Most of that miss is from two shifts in SiO₂ between forms of opposite charge, which it made about 2.5 times too large.", "known_error": "In our tests in r²SCAN, a cell about twice as large moved 35 shifts at 16 charged defects by a mean 0.02 eV (1.5% of their mean size) and at most 0.08, and 12 shifts at 6 neutral ones by a mean 0.04 eV (6%) and at most 0.15, at a deep defect in silicon. A cutoff of 600 eV with harder PAW files for the light elements moved 20 shifts by a mean 0.01 eV (0.7%). Like atoms' core levels in the perfect cells differ by up to 0.04 eV, and mostly by under 0.01, so a shift of under 0.1 eV means little. Searching 61 defects again, with three times the random moves, found a lower state at 7 of their 183 stable charges (4%).", "notes": ["In our tests on a few gas molecules, this PAW file for Hf, with its frozen core, made Hf 4f shifts from the HfO₂ molecule's line about 0.3 eV (19%) larger than all-electron ΔSCF's in PySCF."], "lines": [{"line": "F 1s", "atom": "F1", "which": "the defect's own F", "neighbours_in_r²SCAN": "1 Hf at 2.17 Å, 1 Y at 2.20 Å, 1 Zr at 2.26 Å and 6 O at 2.41 to 2.79 Å", "Bader_charge_in_r²SCAN_e": -0.81, "against": "the line of F_O(+1) in the same crystal", "shift_eV": {"r²SCAN": -0.14, "HSE06": -0.14, "PBEsol": -0.12}, "agreement_between_methods": "The three methods agree on the sign. They span 0.02 eV, or 15% of their mean size.", "parts_in_r²SCAN_eV": {"initial_state": -0.24, "screening": 0.1}, "alignment_and_images_included_in_r²SCAN_eV": -0.2, "reference_sites_in_r²SCAN": [{"neighbours": "2 Hf at 2.14 to 2.28 Å, 1 Zr at 2.32 Å and 5 O at 2.49 to 2.73 Å", "Bader_charge_e": -0.81}]}, {"line": "Y 3d", "atom": "Y2", "which": "the defect's own Y", "neighbours_in_r²SCAN": "6 O at 2.19 to 2.34 Å and 1 F at 2.20 Å", "Bader_charge_in_r²SCAN_e": 2.25, "against": "the line of Y_Hf(-1) in the same crystal", "shift_eV": {"r²SCAN": 0.48, "HSE06": 0.5, "PBEsol": 0.46}, "agreement_between_methods": "The three methods agree on the sign. They span 0.04 eV, or 8% of their mean size.", "parts_in_r²SCAN_eV": {"initial_state": 0.43, "screening": 0.05}, "alignment_and_images_included_in_r²SCAN_eV": 0.12, "reference_sites_in_r²SCAN": [{"neighbours": "7 O at 2.16 to 2.35 Å", "Bader_charge_e": 2.24}]}, {"line": "Hf 4f", "atom": "Hf3", "which": "the Hf whose bonds the defect changes most, or one of several such, which is on or near a site of its own, 2.2 Å from the nearest part of the defect", "neighbours_in_r²SCAN": "6 O at 2.03 to 2.25 Å and 1 F at 2.17 Å", "Bader_charge_in_r²SCAN_e": 2.66, "against": "the line of Hf in the perfect crystal", "shift_eV": {"r²SCAN": 0.18, "HSE06": 0.2, "PBEsol": 0.17}, "agreement_between_methods": "The three methods agree on the sign. They span 0.03 eV, or 16% of their mean size.", "parts_in_r²SCAN_eV": {"initial_state": 0.15, "screening": 0.03}, "alignment_and_images_included_in_r²SCAN_eV": -0.06, "reference_sites_in_r²SCAN": [{"neighbours": "7 O at 2.04 to 2.25 Å", "Bader_charge_e": 2.66}]}], "structure_in_r²SCAN": {"shape": "One F lies on a 3-fold site of O, with 1 Hf at 2.17 Å, 1 Y at 2.20 Å, 1 Zr at 2.26 Å and 6 O at 2.41 to 2.79 Å. One Y lies on a 7-fold site of Zr, with 6 O at 2.19 to 2.34 Å and 1 F at 2.20 Å. Those two atoms are 2.20 Å apart. The site of O that holds F is of kind 4 of 4, which has 2 Zr at 2.04 to 2.16 Å and 1 Hf at 2.13 Å in the perfect crystal.", "largest_force_eV_per_Å": 0.03, "triplet_above_the_closed_shell_at_this_structure_and_k_point_eV": 4.62, "nearest_and_most_shifted_atoms": {"columns": "atom, x, y and z (Å from the defect's middle), Bader charge (e), and initial-state shift (eV; F 1s, Hf 4f, O 1s, Y 3d and Zr 3d) from its own site in the perfect crystal, or for one of the defect's own atoms from its reference", "rows": ["F1 0.426 -0.920 -0.423 -0.81 -0.24", "Y2 -0.426 0.920 0.423 +2.25 +0.43", "Hf3 -0.111 -1.909 -2.277 +2.66 +0.15", "O4 1.026 1.936 1.716 -1.35 -0.26", "O5 -1.552 2.316 -0.948 -1.36 -0.28", "Zr6 2.306 -1.885 0.392 +2.67 +0.16", "O7 -1.705 2.280 1.707 -1.35 -0.12", "O8 -1.038 -0.178 2.315 -1.33 -0.24", "O9 -2.229 -0.176 -0.419 -1.33 -0.21", "O10 1.204 1.894 -0.939 -1.35 -0.14", "O11 1.187 -3.155 -0.927 -1.34 +0.05", "O12 3.009 -0.147 -0.378 -1.32 +0.07", "O13 -1.433 -2.825 -0.926 -1.34 +0.05", "O14 1.628 -0.826 -2.876 -1.33 +0.02", "O15 1.594 -0.774 2.101 -1.34 +0.09", "O16 -0.975 -0.169 -2.881 -1.32 +0.01", "O17 -1.663 -2.825 -3.448 -1.34 +0.17", "O18 3.604 -2.835 1.658 -1.33 +0.21"]}, "references": {"F_O(+1)": "One F lies on a 3-fold site of O, with 2 Hf at 2.14 to 2.28 Å, 1 Zr at 2.32 Å and 5 O at 2.49 to 2.73 Å. The site of O that holds F is of kind 3 of 4, which has 2 Hf at 2.04 to 2.13 Å and 1 Zr at 2.17 Å in the perfect crystal.", "Y_Hf(-1)": "One Y lies on a 7-fold site of Hf, with 7 O at 2.16 to 2.35 Å."}, "primitive_cell_Å": ["0.0000 5.0511 0.0000", "-0.0077 0.0000 5.0781", "5.2654 0.0000 -0.0080"], "supercell_matrix": [[-2, 1, -1], [1, -2, -1], [-1, -2, 1]], "nearest_image_Å": 12.5}, "run_times": ["r²SCAN relaxation in VASP, with core levels and a triplet's single point, 3 runs (144 atoms): 729 to 928 s each on 16 vCPUs (AMD EPYC).", "r²SCAN relaxation of the perfect cell in VASP, with core levels (144 atoms): 748 s on 16 vCPUs (AMD EPYC).", "r²SCAN single point in VASP, and its Bader charges in critic2, 4 runs (144 atoms): 177 to 300 s each on 16 vCPUs (AMD EPYC, Intel Xeon).", "r²SCAN single points without a core hole and with each, in VASP, from a semilocal warm-up, 5 runs (144 atoms): 438 to 1,388 s each on 16 vCPUs (AMD EPYC, Intel Xeon).", "HSE06 single point without a core hole, in VASP, from a semilocal warm-up, 4 runs (144 atoms): 1,034 to 1,587 s each on 16 vCPUs (AMD EPYC, Intel Xeon).", "HSE06 single point with a core hole, in VASP, from a semilocal warm-up, 10 runs (144 atoms): 953 to 1,518 s each on 16 vCPUs (AMD EPYC, Intel Xeon).", "PBEsol single points without a core hole and with each, in VASP, from a semilocal warm-up, 5 runs (144 atoms): 162 to 627 s each on 16 vCPUs (AMD EPYC, Intel Xeon).", "PBEsol single point without a core hole, in VASP, from a semilocal warm-up (144 atoms): 122 s on 16 vCPUs (AMD EPYC)."]}